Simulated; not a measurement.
{"title": "HF breaking the last Si–Si back bond of (*Si)SiH₃, with H₂O as the proton's relay, on Si(111), with one H on each top Si atom", "sort": "cleavage of the last back bond", "process": "chemical etching, by neutral molecules or atoms in a vacuum, with no ions, light or solvent", "equation": "(*Si)SiH₃ + HF(g) + H₂O(g) → *SiH + H₂O(g) + SiH₃F(g)", "notation": "A star marks an atom that is bound to the rest of the solid, a dot a dangling bond, and (g) one molecule or atom in the gas.", "surface": "Si(111), with one H on each top Si atom. In place of one H, a further Si atom with H, H and H was bound to the surface.", "molecules": ["HF, hydrogen fluoride", "H₂O, water"], "series": [{"series": "A molecule breaks one of a surface atom's bonds (the etchant: HF; the surface: Si(111), with one H on each top Si atom; the site: 1; the bond: to *Si (a back bond); the atom's end groups: H₃; the atom's bonds to the solid: 1; the added atom: Si)", "what_changes": "the proton's relay", "here": "H₂O"}, {"series": "A molecule breaks one of a surface atom's bonds (the etchant: HF; the proton's relay: H₂O; the surface: Si(111), with one H on each top Si atom; the site: 1; the bond: to *Si (a back bond); the atom's bonds to the solid: 1; the added atom: Si)", "what_changes": "the atom's end groups", "here": "H₃"}], "method": {"slab": "The slab was cut from the bulk crystal, with 3 bilayers and an H-capped back. The lowest bilayer and its H are held. For this record DFT relaxed all but the 27 held atoms of the slab's 75 (Si₅₅H₂₀), in a periodic cell of 11.53 by 11.53 Å at 120° (1.15 nm²) that is 27.5 Å high. The cell's sides and the held atoms' places were set beforehand, with our DFT code, another plane-wave PAW code.", "dft": "Plane-wave PAW DFT in VASP 6.6.1, with a cutoff of 500 eV, a 2×2 mesh of k-points shifted from Γ by 0.5 and 0.5 of a step, Gaussian smearing of 0.01 eV and a dipole correction. Each gas is one molecule in a box, at the same cutoff. The PAW datasets are VASP's F_GW_new, H_GW, O_GW_new and Si, whose projectors are applied in real space on slabs. Structures were converged on r²SCAN+rVV10's own forces, to 0.03 eV/Å unless a doubt says otherwise, by our optimiser, in which a learned potential only chooses the next point. Each energy is then a single point from a fresh start, with its total moment held at a whole number. Where a closed shell on a slab had orbitals that polarise easily, or a narrow gap, a start with opposed moments was tried too, and a triplet if that won, if the gap was narrow or, in r²SCAN+rVV10, if one atom had filled and empty levels close together. A molecule with a small gap was tried at other total moments. Other methods began from r²SCAN+rVV10's moments, and on a slab kept an open shell's total. The lowest state is given, and that search can miss a lower one. The values in HSE06-D3(BJ), rev-vdW-DF2 and RPBE are such single points on r²SCAN+rVV10's structures, and not those methods' own minima or saddles. RPBE has no dispersion term, so can put a state that dispersion binds, as it does a large adsorbed molecule, far too high. Short launches in RPBE start each run, seed its spins, and print the charges of r²SCAN+rVV10's orbitals, which they then hold still. Their energies and forces, of which VASP can warn, aren't used. HSE06's exact exchange is on VASP's coarser grid (PRECFOCK = Fast), which by an estimate puts about 1% of such cases off by 0.02 to 0.05 eV, or over 10% of a small value.", "search": "Paths were searched with the potential PET-MAD (PET-MAD-S 1.6, learned from r²SCAN without spin), with D3(BJ) added. From 1 choice of reacting atoms it relaxed 208 poses with the bonds half made, tried to climb from 29 of them to saddles, and drove the bonds from 16 other starts, and found 24 paths, repeats included. 4 of the lowest paths were then tried in DFT. The record gives one that runs downhill from the gas if there is one, and otherwise the lowest, preferring those without side reactions. Each saddle has a negative curvature in DFT, and was followed down on both sides. A lower path, or another reaction altogether, may exist. Any barrier between the gas and the path's start wasn't searched for in DFT. Beside those counts, a second search from 40 new starts, with another learned potential, offered DFT one further path. The lowest product was also sought by a second search, from new starts.", "clusters": "A value “on a cluster” is the slab's in HSE06-D3(BJ), plus the named method's less HSE06-D3(BJ)'s on H15FOSi5, which is cut from each structure around the reacting atoms, with H on its 9 cut bonds. A gas is its own cluster. Those runs are PySCF's, all-electron and scalar-relativistic (X2C), with density fitting and no counterpoise correction. The functionals are in x2c-TZVPPall with added diffuse functions, and the VV10 and rVV10 terms are evaluated on densities that were converged without them. CCSD(T) is on restricted Hartree–Fock orbitals in x2c-TZVPPall, with a frozen core, and without the empty natural orbitals that MP2 and HSE06 hardly fill. MP2 adds those orbitals and the step to x2c-QZVPPall with diffuse functions, without extrapolating. Whatever the cluster leaves out, such as most of a molecule's binding by dispersion, stays the hybrid's. As a test of the cut, the change from r²SCAN+rVV10 to HSE06-D3(BJ) in the barrier differs by 0.01 eV between cluster and slab, or 1% of that value. In six steps of deposition, ωB97M-V's values on a cluster lay a mean 0.07 eV (6%) from its values on the whole slab in our DFT code, mostly binding more, and 0.19 eV (25%) for one adsorption.", "zero_point_terms": "They are harmonic, from the vibrations of 13 atoms at and around the reacting bonds, with all the others held. DFT's are from central differences of 0.03 Å, which soften the turning of an X–H, so that a free H₂'s or HF's reads up to about 200i cm⁻¹. "}, "known_errors": ["Where 17 saddles from the same search were set against experiments, mostly for small molecules on silicon and metals, r²SCAN+rVV10's energy from the gas was off by 0.38 eV on average (70% of their mean size), and too low in 16. Against seven measured activation energies of eliminations from silanes, halodisilanes and germanes in the gas, r²SCAN+rVV10 with zero-point terms was off by 0.18 eV on average (8%), and missed our mark on the changes between like reactions (0.28 eV off, or about 100% of their mean size). On those molecules ωB97M-V (7%) and CCSD(T) (5%) met our marks. The highest step of one atom's removal didn't predict the measured activation energies of eight whole etches of Si and SiO₂, and missed our mark. Three of those, all by halogens or their atoms, had a stage for which no path to a stable product was found, and the other five were off by 0.8 eV on average (about 80%). These checks, and any counts of repeated searches, are from calculations in our DFT code, another code. The quickest 26 of 28 steps that were searched afresh in both codes had the same sort of outcome, though in one a search found only a part of the path. Their r²SCAN+rVV10 barriers and other energies differed by a mean 0.018 eV (under 2%), and by at most 0.05 eV but for two reaction energies (0.13 and 0.28 eV), whose searches probably found different products. The other 2 weren't compared.", "In a random 44 steps with a whole barrier, a harder search from another seed moved that by a mean 0.04 eV (3%), and lowered no highest saddle by over 0.05 eV, but in two it found only a barrier 0.3 or 0.5 eV (5 or 48%) higher. Of eight with a partial or stray path, it lowered one by 1.05 eV (75% of those barriers' mean). Of 11 with no barrier, it gave a saddle in one. ", "Energies are electronic ones, extrapolated to no smearing, with no zero-point, thermal or entropy terms and no spin–orbit coupling. They hold for this slab and coverage, and the slab's size wasn't varied for this case."], "reacting_bonds": {"mechanism_searched": "The reacting Si atom gains F, and the Si atom from which it parts gains H. The proton goes by way of H₂O, which takes it and gives up one of its own.", "site_and_mechanism": "by a relay", "bonds_to_form": ["Si72–F76", "O78–H77", "Si46–H79"], "bonds_to_break": ["F76–H77", "O78–H79", "Si72–Si46"]}, "outcome": "One saddle was found on the path.", "values": [{"quantity": "barrier", "definition": "The energy of the saddle less that of the path's start.", "eV": {"r²SCAN+rVV10": 1.26, "CCSD(T) on a cluster": 1.51, "HSE06-D3(BJ)": 1.37, "rev-vdW-DF2": 1.25, "RPBE": 1.52, "ωB97M-V on a cluster": 1.36}, "agreement": "The slab's 3 methods with dispersion span 0.12 eV, or 10% of r²SCAN+rVV10's value.", "zero_point_term_to_add_eV": {"r²SCAN+rVV10": 0.05}}, {"quantity": "saddle's energy from the gas", "definition": "The energy of the saddle less that of the reactants apart. It's negative where the saddle lies below the gas's level.", "eV": {"r²SCAN+rVV10": 0.55, "CCSD(T) on a cluster": 0.93, "HSE06-D3(BJ)": 0.71, "rev-vdW-DF2": 0.58, "RPBE": 1.27, "ωB97M-V on a cluster": 0.73}, "agreement": "The slab's 3 methods with dispersion agree on the sign, and span 0.16 eV, or 29% of r²SCAN+rVV10's value. RPBE, without dispersion, has the same sign as r²SCAN+rVV10.", "zero_point_term_to_add_eV": {"r²SCAN+rVV10": 0.19}}, {"quantity": "reverse barrier", "definition": "The energy of the saddle less that of the path's end.", "eV": {"r²SCAN+rVV10": 1.9, "CCSD(T) on a cluster": 2.27, "HSE06-D3(BJ)": 1.86, "rev-vdW-DF2": 1.81, "RPBE": 2.18, "ωB97M-V on a cluster": 2.12}, "agreement": "The slab's 3 methods with dispersion span 0.09 eV, or 5% of r²SCAN+rVV10's value.", "zero_point_term_to_add_eV": {"r²SCAN+rVV10": 0.09}}, {"quantity": "adsorption energy", "definition": "The energy of the path's start less that of the reactants apart. It's negative where the gas binds, before it reacts. Only places near the reacting sites were searched.", "eV": {"r²SCAN+rVV10": -0.7, "CCSD(T) on a cluster": -0.59, "HSE06-D3(BJ)": -0.66, "rev-vdW-DF2": -0.66, "RPBE": -0.25, "ωB97M-V on a cluster": -0.63}, "agreement": "The slab's 3 methods with dispersion agree on the sign, and span 0.04 eV, or 6% of r²SCAN+rVV10's value. RPBE, without dispersion, has the same sign as r²SCAN+rVV10.", "zero_point_term_to_add_eV": {"r²SCAN+rVV10": 0.14}}, {"quantity": "reaction energy", "definition": "The energy of the products apart less that of the reactants apart. It's negative where the step releases energy. The surface after was relaxed from this path's end, and may not be in its lowest form.", "eV": {"r²SCAN+rVV10": -0.96, "CCSD(T) on a cluster": -0.93, "HSE06-D3(BJ)": -0.69, "rev-vdW-DF2": -0.83, "RPBE": -1.04, "ωB97M-V on a cluster": -0.96}, "agreement": "The slab's 3 methods with dispersion agree on the sign, and span 0.27 eV, or 28% of r²SCAN+rVV10's value. RPBE, without dispersion, has the same sign as r²SCAN+rVV10.", "zero_point_term_to_add_eV": {"r²SCAN+rVV10": 0.03}}, {"quantity": "reaction energy before anything leaves", "definition": "The energy of the path's end less that of the reactants apart.", "eV": {"r²SCAN+rVV10": -1.34, "CCSD(T) on a cluster": -1.34, "HSE06-D3(BJ)": -1.15, "rev-vdW-DF2": -1.23, "RPBE": -0.9, "ωB97M-V on a cluster": -1.39}, "agreement": "The slab's 3 methods with dispersion agree on the sign, and span 0.19 eV, or 14% of r²SCAN+rVV10's value. RPBE, without dispersion, has the same sign as r²SCAN+rVV10.", "zero_point_term_to_add_eV": {"r²SCAN+rVV10": 0.1}}, {"quantity": "desorption energy of what leaves", "definition": "The energy of the products apart less that of the path's end. It includes the surface's relaxation afterwards, and no barrier to it was searched for.", "eV": {"r²SCAN+rVV10": 0.38, "CCSD(T) on a cluster": 0.41, "HSE06-D3(BJ)": 0.46, "rev-vdW-DF2": 0.39, "RPBE": -0.13, "ωB97M-V on a cluster": 0.43}, "agreement": "The slab's 3 methods with dispersion agree on the sign, and span 0.08 eV, or 21% of r²SCAN+rVV10's value. RPBE, without dispersion, has the opposite sign to r²SCAN+rVV10.", "zero_point_term_to_add_eV": {"r²SCAN+rVV10": -0.07}}], "rate_constants": {"about": "log₁₀ of rates in s⁻¹ over one saddle at one site, by harmonic transition-state theory. Each takes its method's energies, and r²SCAN+rVV10's quantum vibrations of the atoms that the zero-point terms cover, with those under 50 cm⁻¹ raised to that. The spread is that of the methods with dispersion. It isn't the whole error, since tunnelling, other paths, anharmonic motion and the other atoms' entropy are left out. None is given where a barrier is too low for the theory, or from a molecule that the method binds by under 3kT. They haven't been checked against measurements, and aren't rates of growth or etching.", "tables": [{"of": "From the path's start over the saddle. The molecule can desorb instead, so this doesn't rank gases by how readily they react.", "rates": [{"celsius": 25, "log10_per_second": {"r²SCAN+rVV10": -11.8, "CCSD(T) on a cluster": -16.2, "HSE06-D3(BJ)": -13.7, "rev-vdW-DF2": -11.6, "RPBE": -16.3, "ωB97M-V on a cluster": -13.6}, "spread_in_decades": 4.6}, {"celsius": 250, "log10_per_second": {"r²SCAN+rVV10": -2.9, "CCSD(T) on a cluster": -5.4, "HSE06-D3(BJ)": -4.0, "rev-vdW-DF2": -2.8, "RPBE": null, "ωB97M-V on a cluster": -3.9}, "spread_in_decades": 2.6}, {"celsius": 600, "log10_per_second": {"r²SCAN+rVV10": 1.7, "CCSD(T) on a cluster": 0.2, "HSE06-D3(BJ)": 1.1, "rev-vdW-DF2": 1.8, "RPBE": null, "ωB97M-V on a cluster": 1.1}, "spread_in_decades": 1.6}]}, {"of": "Backwards from the path's end over the saddle. The molecule can desorb instead, so this doesn't rank gases by how readily they react.", "rates": [{"celsius": 25, "log10_per_second": {"r²SCAN+rVV10": -23.6, "CCSD(T) on a cluster": -29.8, "HSE06-D3(BJ)": -22.9, "rev-vdW-DF2": -22.1, "RPBE": null, "ωB97M-V on a cluster": -27.3}, "spread_in_decades": 7.7}, {"celsius": 250, "log10_per_second": {"r²SCAN+rVV10": -9.7, "CCSD(T) on a cluster": -13.3, "HSE06-D3(BJ)": -9.3, "rev-vdW-DF2": -8.9, "RPBE": null, "ωB97M-V on a cluster": -11.8}, "spread_in_decades": 4.4}, {"celsius": 600, "log10_per_second": {"r²SCAN+rVV10": -2.5, "CCSD(T) on a cluster": -4.6, "HSE06-D3(BJ)": -2.2, "rev-vdW-DF2": -2.0, "RPBE": null, "ωB97M-V on a cluster": -3.7}, "spread_in_decades": 2.6}]}]}, "notes": ["Where two minima follow each other on the path, the saddle between them wasn't located. They can differ in conformation or in bonding.", "O78–H79 parted between intermediate 1 and the path's end, along a rough scan that rose by 0.06 eV at most and stayed below the highest saddle.", "A separate search over sites and conformers found no product of this equation alone that lies more than 0.05 eV below this path's."], "states": {"about": "All of these are r²SCAN+rVV10's, unless a key names another method. An atom's number is its place in the cell, and a bonded neighbour is any atom within about 1.3 times the sum of the covalent radii, which at a saddle can be a mere contact. Energies count from the surface before the step, with any arriving gas far away. An imaginary wavenumber is from DFT's curvature along a direction that the optimiser's model gave, so its size is roughly a lower limit. Stiff vibrations are the harmonic ones above 1300 cm⁻¹, of the atoms around the reacting bonds alone. A slab's gap and edges are those of the whole thin slab at its k-points, surface states and underside included, so they aren't the material's own. Those points omit Γ, so they can overstate even the slab's gap, and serve only to compare states. Where a molecule has no bound empty level, its LUMO is a state of its box. The dipole is the whole cell's, and is positive where its positive end is on top. Bader's charges are left out where their basins were doubtful, and on a slab with covalent bonds between like atoms, where their signs can mislead. Hirshfeld's are on another scale, and are usually several times smaller. ", "in_order": [{"state": "the surface before the step", "is": "a minimum", "lengths_Å": {"Si72–Si46": 2.34}, "stiff_vibrations_per_cm": [2197, 2211, 2212], "bonded_neighbours_Å": {"Si46": "Si72 2.34, Si43 2.35, Si37 2.35, Si45 2.35", "Si72": "H73 1.49, H75 1.49, H74 1.49, Si46 2.34"}, "hirshfeld_charges_e": {"Si46": 0.0, "Si72": 0.2}, "gap_eV": {"r²SCAN+rVV10": 1.43, "HSE06-D3(BJ)": 1.85}, "band_edges_from_the_vacuum_eV": {"r²SCAN+rVV10": {"highest_filled": -5.05, "lowest_empty": -3.62}, "HSE06-D3(BJ)": {"highest_filled": -5.28, "lowest_empty": -3.43}}, "dipole_e_Å": 0.0}, {"state": "the first arriving gas", "is": "a molecule of HF", "lengths_Å": {"F76–H77": 0.92}, "stiff_vibrations_per_cm": [4055], "bonded_neighbours_Å": {"F76": "H77 0.92", "H77": "F76 0.92"}, "hirshfeld_charges_e": {"F76": -0.22, "H77": 0.22}, "homo_lumo_gap_eV": {"r²SCAN+rVV10": 9.72, "HSE06-D3(BJ)": 10.73}}, {"state": "the second arriving gas", "is": "a molecule of H₂O", "lengths_Å": {"O78–H79": 0.96}, "stiff_vibrations_per_cm": [1629, 3778, 3882], "bonded_neighbours_Å": {"O78": "H79 0.96, H80 0.96", "H79": "O78 0.96"}, "hirshfeld_charges_e": {"O78": -0.31, "H79": 0.15}, "homo_lumo_gap_eV": {"r²SCAN+rVV10": 7.19, "HSE06-D3(BJ)": 7.95}}, {"state": "the path's start", "is": "a minimum", "energy_eV": -0.7, "lengths_Å": {"Si72–F76": 3.39, "O78–H77": 1.62, "Si46–H79": 6.68, "F76–H77": 0.96, "O78–H79": 0.97, "Si72–Si46": 2.35}, "stiff_vibrations_per_cm": [1625, 2194, 2226, 2240, 3310, 3686, 3804], "bonded_neighbours_Å": {"Si46": "Si72 2.35, Si37 2.35, Si43 2.35, Si45 2.35", "Si72": "H75 1.48, H74 1.48, H73 1.49, Si46 2.35", "F76": "H77 0.96", "H77": "F76 0.96", "O78": "H80 0.96, H79 0.97", "H79": "O78 0.97"}, "hirshfeld_charges_e": {"Si46": 0.0, "Si72": 0.21, "F76": -0.23, "H77": 0.12, "O78": -0.21, "H79": 0.14}, "gap_eV": {"r²SCAN+rVV10": 1.43, "HSE06-D3(BJ)": 1.85}, "dipole_e_Å": -0.2}, {"state": "the saddle", "is": "a saddle", "energy_eV": 0.55, "lengths_Å": {"Si72–F76": 1.72, "O78–H77": 1.05, "Si46–H79": 3.73, "F76–H77": 1.39, "O78–H79": 1.01, "Si72–Si46": 2.71}, "angles_deg": {"H77–F76–Si72": 127, "Si46–Si72–F76": 86, "F76–H77–O78": 173, "H79–O78–H77": 106, "O78–H79–Si46": 84, "Si72–Si46–H79": 81}, "stiff_vibrations_per_cm": [1638, 1676, 2107, 2148, 2214, 2420, 2933, 3093], "bonded_neighbours_Å": {"Si46": "Si37 2.36, Si43 2.36, Si45 2.36, Si72 2.71", "Si72": "H75 1.48, H73 1.49, H74 1.50, F76 1.72, Si46 2.71", "F76": "Si72 1.72", "H77": "O78 1.05", "O78": "H80 1.00, H79 1.01, H77 1.05", "H79": "O78 1.01"}, "hirshfeld_charges_e": {"Si46": -0.07, "Si72": 0.27, "F76": -0.15, "H77": 0.14, "O78": -0.09, "H79": 0.15}, "gap_eV": {"r²SCAN+rVV10": 1.42, "HSE06-D3(BJ)": 1.84}, "dipole_e_Å": 0.1}, {"state": "intermediate 1", "is": "a minimum", "energy_eV": 0.43, "lengths_Å": {"Si72–F76": 1.64, "O78–H77": 1.01, "Si46–H79": 3.43, "F76–H77": 1.61, "O78–H79": 1.02, "Si72–Si46": 3.46}}, {"state": "the path's end", "is": "a minimum", "energy_eV": -1.34, "lengths_Å": {"Si72–F76": 1.61, "O78–H77": 0.97, "Si46–H79": 1.49, "F76–H77": 1.98, "O78–H79": 2.76, "Si72–Si46": 4.15}, "stiff_vibrations_per_cm": [1637, 2171, 2244, 2262, 2272, 3734, 3851], "bonded_neighbours_Å": {"Si46": "H79 1.49, Si37 2.34, Si45 2.34, Si43 2.35", "Si72": "H73 1.47, H75 1.48, H74 1.48, F76 1.61", "F76": "Si72 1.61", "H77": "O78 0.97", "O78": "H80 0.96, H77 0.97", "H79": "Si46 1.49"}, "hirshfeld_charges_e": {"Si46": 0.07, "Si72": 0.41, "F76": -0.18, "H77": 0.12, "O78": -0.29, "H79": -0.07}, "gap_eV": {"r²SCAN+rVV10": 1.43, "HSE06-D3(BJ)": 1.85}, "dipole_e_Å": 0.17}, {"state": "the surface after the step", "is": "a minimum", "lengths_Å": {"Si46–H79": 1.5}, "stiff_vibrations_per_cm": [2143], "bonded_neighbours_Å": {"Si46": "H79 1.50, Si45 2.35, Si37 2.35, Si43 2.35", "H79": "Si46 1.50"}, "hirshfeld_charges_e": {"Si46": 0.06, "H79": -0.07}, "gap_eV": {"r²SCAN+rVV10": 1.43, "HSE06-D3(BJ)": 1.85}, "band_edges_from_the_vacuum_eV": {"r²SCAN+rVV10": {"highest_filled": -5.05, "lowest_empty": -3.62}, "HSE06-D3(BJ)": {"highest_filled": -5.27, "lowest_empty": -3.42}}, "dipole_e_Å": 0.0}, {"state": "the first leaving gas", "is": "a molecule of H₂O", "lengths_Å": {"O78–H77": 0.96}, "stiff_vibrations_per_cm": [1636, 3781, 3885], "bonded_neighbours_Å": {"H77": "O78 0.96", "O78": "H80 0.96, H77 0.96"}, "hirshfeld_charges_e": {"H77": 0.15, "O78": -0.31}, "homo_lumo_gap_eV": {"r²SCAN+rVV10": 7.2, "HSE06-D3(BJ)": 7.96}}, {"state": "the second leaving gas", "is": "a molecule of SiH₃F", "lengths_Å": {"Si72–F76": 1.6}, "stiff_vibrations_per_cm": [2243, 2252, 2252], "bonded_neighbours_Å": {"Si72": "H73 1.48, H75 1.48, H74 1.48, F76 1.60", "F76": "Si72 1.60"}, "hirshfeld_charges_e": {"Si72": 0.43, "F76": -0.2}, "homo_lumo_gap_eV": {"r²SCAN+rVV10": 8.0, "HSE06-D3(BJ)": 8.61}}]}, "structures": {"about": "Positions in Å of the reacting groups and the atoms that hold them, with the vacuum along +z. The minima and saddles are r²SCAN+rVV10's. The slab is periodic in its plane, so two bonded atoms may be printed a cell apart.", "the path's start": "Si37 5.77 5.54 13.79; Si43 1.93 5.54 13.77; Si45 3.85 2.23 13.77; Si46 3.85 4.44 14.57; Si72 3.77 4.39 16.91; H73 2.56 3.61 17.30; H74 4.97 3.69 17.45; H75 3.66 5.76 17.46; F76 6.59 6.10 17.70; H77 7.01 6.95 17.81; O78 7.79 8.37 17.91; H79 8.55 8.31 17.31; H80 7.26 9.10 17.56", "the saddle": "Si37 5.70 5.51 13.77; Si43 1.98 5.51 13.81; Si45 3.84 2.30 13.81; Si46 3.85 4.45 14.79; Si72 2.88 4.25 17.31; H73 2.10 3.28 16.50; H74 2.49 3.80 18.69; H75 2.36 5.63 17.18; F76 4.52 4.24 17.80; H77 5.50 5.16 17.46; O78 6.32 5.79 17.28; H79 6.95 5.26 16.70; H80 6.02 6.57 16.73", "the path's end": "Si37 5.77 5.55 13.79; Si43 1.93 5.55 13.78; Si45 3.85 2.21 13.76; Si46 3.85 4.43 14.53; Si72 1.96 4.44 18.21; H73 1.86 3.21 17.40; H74 0.92 4.46 19.27; H75 1.91 5.65 17.38; F76 3.39 4.42 18.96; H77 5.08 5.11 18.20; O78 5.78 5.52 17.67; H79 3.87 4.40 16.02; H80 6.03 6.30 18.16"}, "run_times": ["relaxations with the learned potential PET-MAD and D3(BJ) (75 atoms): 44 s on 8 vCPUs (AMD EPYC).", "search for the step's paths with the learned potential PET-MAD and D3(BJ) (80 atoms): 4,105 s on 16 vCPUs (AMD EPYC).", "starts for a second search with the learned potential PET-MAD and D3(BJ) (80 atoms): 385 s on 8 vCPUs (AMD EPYC).", "searches for saddles and their ends with a learned potential, and not DFT (80 atoms): 324 s on one shared H100.", "single points on a second search's paths with the learned potential PET-MAD and D3(BJ) (80 atoms): 38 s on 4 vCPUs (AMD EPYC).", "search for the lowest product with the learned potential PET-MAD and D3(BJ), 2 runs (77 to 80 atoms): 95 to 121 s each on 16 vCPUs (AMD EPYC).", "first guesses at the step's saddles with the learned potential PET-MAD and D3(BJ) (77 atoms): 224 s on 16 vCPUs (AMD EPYC).", "relaxations with a learned potential, and not DFT (72 atoms): 16 s on one shared H100.", "checks of the proposed structures with the learned potential PET-MAD and D3(BJ) (77 atoms): 23 s on 8 vCPUs (AMD EPYC).", "single points of a molecule or a capped cluster in HSE06-D3(BJ), ωB97M-V, r²SCAN+rVV10, in a triple-zeta basis, in PySCF, 9 runs (2 to 22 atoms): 10 to 179 s each on 8 vCPUs (AMD EPYC, Intel Xeon).", "CCSD(T) of a molecule or a capped cluster in a triple-zeta basis, with MP2 in a quadruple-zeta one, in PySCF, 6 runs (2 to 17 atoms): 6 to 138 s each on 8 vCPUs (AMD EPYC, Intel Xeon).", "CCSD(T) of a molecule or a capped cluster in a triple-zeta basis, with MP2 in a quadruple-zeta one, in PySCF, 3 runs (22 atoms): 392 to 546 s each on 16 vCPUs (AMD EPYC)."]}